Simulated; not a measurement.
{"formula": "CsRbSnS3", "space_group": "C2/m", "property": "orbital make-up of the electronic states", "method": {"name": "r²SCAN+rVV10, with Löwdin's projections of the states", "program": "our DFT code", "known_error": "In our tests on 61 crystals, our DFT code and VASP agreed within 0.05 eV on a centre and 1 point on a share nine times in ten, but another choice of orbitals often changes a share by 10 to 60% of itself, and typically moves a centre by 0.1 eV, or by 0.3 for an early metal's d and 0.7 for a metal's p."}, "notes": ["Our DFT code projects the states on free atoms' orbitals, made orthogonal by Löwdin's method, and our own script averages over energy, so counts and shares are approximate.", "A shell's centre is the mean energy of the middle 80% of its filled states, over all its element's atoms, and its marks are the means around their 10% and 90% points. Its count includes its share of the bonds, so a formally empty shell has one too.", "Energies are from the valence-band top, and states are counted down to −17 eV. A shell may have gaps between its marks, so its centre is a mean and needn't be a level. Weight in a distant band can pull a mark far out, and the centre too.", "The shares of the highest filled and the lowest empty state are means over any states that are degenerate with them. Those within 0.3 eV can differ, since a flatter band nearby can outweigh that state.", "The rest of the states lies in shells that aren't named, such as most elements' outer s, or in no orbital, as between the atoms. At the lowest empty state it is so large that the named shells are a poor description. Most metals' empty p shells aren't projected on, so their neighbours' counts and shares take in part of that weight.", "The empty d shell of Cs isn't projected on, so the other atoms' shares take in part of that weight.", "These states are calculated without spin–orbit coupling, which would split Cs 5p, Rb 4p and Sn 5p.", "The remaining notes are on the crystal's structure and ground state.", "The gap in r²SCAN+rVV10 is typically 20 to 30% too narrow, by our tests."], "structure": {"cell": {"a": 14.098, "b": 7.1, "c": 10.108, "beta": 126.68}, "sites": [["Cs", "4i", 0.1918, 0, 0.8173], ["Rb", "4i", 0.4198, 0, 0.6403], ["Sn", "4i", 0.1272, 0, 0.1951], ["S", "4g", 0, 0.2549, 0], ["S", "4i", 0.1223, 0, 0.4219], ["S", "4i", 0.3108, 0, 0.2417]], "relaxed_in": "r²SCAN+rVV10", "starting_structure": "a calculated one, made by putting other elements into a structure from the Materials Project or the Crystallography Open Database and relaxing it with the learned potential PET-OMat"}, "values": {"filled_shells": {"Cs 5p": {"electrons_per_atom": 6.0, "centre_eV": -7.25, "lower_mark_eV": -7.4, "upper_mark_eV": -7.1}, "Rb 4p": {"electrons_per_atom": 6.0, "centre_eV": -9.72, "lower_mark_eV": -9.8, "upper_mark_eV": -9.6}, "Sn 5s": {"electrons_per_atom": 1.1, "centre_eV": -7.73, "lower_mark_eV": -13.0, "upper_mark_eV": -5.3}, "Sn 5p": {"electrons_per_atom": 2.0, "centre_eV": null, "lower_mark_eV": null, "upper_mark_eV": -1.8}, "S 3p": {"electrons_per_atom": 4.9, "centre_eV": -1.15, "lower_mark_eV": -3.9, "upper_mark_eV": -0.2}}, "shares_within_0.3_eV_of_the_valence_band_top_percent": {"S 3p": 96, "the rest": 3}, "shares_within_0.3_eV_of_the_conduction_band_bottom_percent": {"S 3p": 43, "Sn 5s": 32, "Sn 5p": 5, "the rest": 20}, "shares_of_the_highest_filled_state_percent": {"S 3p": 97, "the rest": 3}, "shares_of_the_lowest_empty_state_percent": {"S 3p": 30, "Sn 5s": 19, "the rest": 51}}, "ground_state": {"method": "r²SCAN+rVV10", "program": "our DFT code", "energy_above_hull_meV_per_atom": 0, "magnetic_order": "none"}, "notes_on_the_results": {"notes": ["Part of Sn 5p lies far down, among the s bands, which pull its lower mark down to −11.6 eV, and can pull its centre too, which comes out at −5.04 eV, so neither is given as a value.", "The highest energy at which Cs 5p holds most of the states is −7.07 eV, and the next band begins 1.05 eV above that. The highest energy at which Rb 4p holds most of the states is −9.57 eV, and the next band begins 2.15 eV above that."]}, "run_times": {"this_property": ["Our DFT code, r²SCAN+rVV10 single point with density of states (12 atoms, 4×4×4 k-mesh, 9×9×9 k-mesh for the density of states): 94 s on 16 vCPUs (Intel Xeon)."]}}